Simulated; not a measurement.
{"formula": "Pd4Zn3In2", "space_group": "C2/m", "property": "relaxed structure and formation energy", "method": {"name": "r²SCAN", "program": "dft", "known_error": "On alloys and other crystals with few anions or none in our tests, it missed measured formation enthalpies by 0.05 eV per atom and volumes by 1.5% on average. Its competing phases and elements may have used any of our builds. Put on one zero, their energies agreed within 0.13 meV per atom in nine of ten, but about one magnetic run in fifty ended in another state."}, "notes": ["A learned potential took the relaxation's first steps, and DFT finished it. No distortion of lower symmetry was looked for, except any that an order of spins or orbitals brings, so the crystal may be unstable against one.", "The hull is built from a list of measured and predicted phases of these elements, in the same method. Most of those were relaxed by a learned potential and then loosely by DFT, which in a few left the potential's cell as it was.", "In our tests the cohesive energies of 22 transition metals missed by 0.4 eV per atom on average, and a compound carries its elements' errors in proportion.", "The states at the Fermi level are averaged over about 0.1 eV.", "A label such as Pd1 counts that element's sites, in the structure's order.", "The formation energy is relative to fcc Pd (ferromagnetic in r²SCAN, unlike the real metal; the moments lower that metal by about 10 meV per Pd atom), hcp Zn and tetragonal In.", "Our list of phases has no other structure of this formula, so none was compared."], "structure": {"cell": {"a": 8.357, "b": 4.098, "c": 8.416, "beta": 102.64}, "sites": [["Pd", "4i", 0.0205, 0, 0.3354], ["Pd", "4i", 0.3398, 0, 0.109], ["Zn", "2a", 0, 0, 0], ["Zn", "4i", 0.3479, 0, 0.4424], ["In", "4i", 0.3195, 0, 0.7771]], "relaxed_in": "r²SCAN", "before_relaxation": {"source": "a calculated one from the Alexandria database", "space_group": "C2/m", "cell": {"a": 8.458, "b": 4.057, "c": 8.704, "beta": 102.9}, "sites": [["Pd", "4i", 0.0179, 0, 0.3373], ["Pd", "4i", 0.3416, 0, 0.1065], ["Zn", "2a", 0, 0, 0], ["Zn", "4i", 0.3462, 0, 0.4448], ["In", "4i", 0.3202, 0, 0.7783]]}}, "values": {"formation_energy_eV_per_atom": -0.483, "energy_above_hull_meV_per_atom": 81, "cohesive_energy_eV_per_atom": 3.33, "band_gap_eV": 0.0, "states_at_fermi_level_per_eV_per_atom": 0.27, "unenhanced_sommerfeld_coefficient_mJ_per_K2_per_mol_of_atoms": 0.65, "density_g_per_cm3": 10.05, "volume_Å3_per_atom": 15.63, "magnetic_order": "none", "dimensions_of_bonding": 3, "is_polar": false, "nearest_neighbours_Å": {"Zn–Zn": 2.51, "Pd–Zn": 2.69, "Pd–In": 2.73}, "neighbours": {"Pd1": "6 Zn at 2.69 to 2.83 Å, 3 In (2 at 2.73 and 1 at 2.79 Å) and 3 Pd (1 at 2.87 and 2 at 2.98 Å) [cuboctahedron]", "Pd2": "4 Zn (2 at 2.71 and 2 at 2.79 Å), 4 In (2 at 2.73, 1 at 2.76 and 1 at 2.80 Å) and 4 Pd (2 at 2.93 and 2 at 2.98 Å) [cuboctahedron]", "Zn1": "8 Pd (4 at 2.71 and 4 at 2.79 Å) and 4 In at 2.96 Å [cuboctahedron]", "Zn2": "3 Zn (1 at 2.51 and 2 at 2.92 Å), 6 Pd at 2.69 to 2.83 Å and 3 In (1 at 2.88 and 2 at 2.90 Å) [cuboctahedron]", "In": "7 Pd at 2.73 to 2.80 Å and 5 Zn (1 at 2.88, 2 at 2.90 and 2 at 2.96 Å) [cuboctahedron]"}, "lowest_mixture_of_other_formulas": [{"formula": "PdZn", "space_group": "P4/mmm", "share_of_atoms": 0.556, "formation_energy_eV_per_atom": -0.596, "structure_is_from": "the Materials Project"}, {"formula": "Pd2In3", "space_group": "P-3m1", "share_of_atoms": 0.37, "formation_energy_eV_per_atom": -0.556, "structure_is_from": "the Materials Project"}, {"formula": "PdZn3", "space_group": "I4/mmm", "share_of_atoms": 0.074, "formation_energy_eV_per_atom": -0.376, "structure_is_from": "the Materials Project"}], "energy_above_that_mixture_meV_per_atom": 81}, "notes_on_the_results": {"notes": ["No lower state came from starting with parallel spins."]}, "run_times": {"relaxation_and_ground_state": ["The learned potential PET-MAD, first guess at the structure, which DFT may not use (9 atoms): 15 s on 4 vCPUs (AMD EPYC).", "r²SCAN single point, 2 runs (9 atoms): 14 s (72 k-points, spin-polarised) and 14 s (288 k-points, light settings) on 4 vCPUs (AMD EPYC).", "r²SCAN single point, 3 runs (9 atoms): from 7 s to 16 s (both of those: 288 k-points, spin-polarised, light settings) on 16 vCPUs (AMD EPYC), summing to 36 s.", "r²SCAN relaxation, 2 runs (9 atoms): 15 s (300 k-points, 6 steps) and 20 s (648 k-points, 5 steps) on 16 vCPUs (AMD EPYC).", "r²SCAN single point with band energies (9 atoms, 300 k-points, bands at 414 k-points): 18 s on 16 vCPUs (AMD EPYC).", "Together these used 27 vCPU-minutes."]}}